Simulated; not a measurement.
{"formula": "HfFeB4", "space_group": "Pbam", "property": "Bader charges", "method": {"name": "r²SCAN, with Bader's analysis of the density", "program": "our DFT code", "known_error": "In our tests on over 100 crystals, our DFT code's and VASP's mean charges of an element differed by 0.01 e in the median, and by about 0.3 e at most, in perchlorates, where our DFT code's match a calculation with all the electrons."}, "notes": ["Sites are numbered by element in the order of the structure's list, and are given only where an element's atoms differ by 0.05 e or more.", "A Bader charge is not an oxidation state: in a salt it's usually smaller, and in an alloy it also counts how the atoms share the space.", "Our own script averages the atoms' charges, and gives any maximum of the density on a bond between two like atoms of a non-metal or metalloid to those atoms.", "Electrons between the atoms, as in an electride, count as an atom's unless the density has a maximum there.", "The values leave out spin–orbit coupling.", "The remaining notes are on the crystal's structure and ground state.", "r²SCAN puts the magnetic metals Cr, Fe and Co too low in energy beside many of their compounds, so one that has been made can seem unstable, most of all where that element is among its competing phases.", "r²SCAN can give a metal moments that are too large, or that the real one lacks, and can choose the wrong order."], "values": {"mean_charges_e": {"Hf": 1.94, "Fe": 0.41, "B": -0.59}, "charges_of_unlike_sites_e": {"B1": -0.58, "B2": -0.63, "B3": -0.53, "B4": -0.61}, "mean_basin_volumes_Å3": {"Hf": 11.2, "Fe": 9.1, "B": 7.9}}, "structure": {"cell": {"a": 5.734, "b": 11.118, "c": 3.245}, "sites": [["Hf", "4g", 0.1278, 0.151, 0], ["Fe", "4g", 0.1331, 0.4099, 0], ["B", "4h", 0.0241, 0.6934, 0.5], ["B", "4h", 0.1149, 0.5475, 0.5], ["B", "4h", 0.1338, 0.9679, 0.5], ["B", "4h", 0.211, 0.8135, 0.5]], "relaxed_in": "r²SCAN", "starting_structure": "a calculated one from the Alexandria database"}, "ground_state": {"method": "r²SCAN", "program": "our DFT code", "energy_above_hull_meV_per_atom": 14, "magnetic_order": "antiferromagnetic"}, "run_times": {"this_property": ["Our DFT code, r²SCAN single point with Bader charges (48 atoms, 240 k-points, spin-polarised): 5.0 min on 16 vCPUs (Intel Xeon)."]}}